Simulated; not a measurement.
{"formula": "Sr2FeNbO6", "space_group": "P2_1/c", "property": "phonon spectrum", "method": {"name": "harmonic phonons by finite displacements in r²SCAN+U", "program": "The DFT code for the forces and phonopy 4.13 for the interpolation, with our own scripts for the force constants and sums", "known_error": "In our tests of r²SCAN on magnetic insulators, mostly with a U, the highest optical frequency at Γ, without any longitudinal shift, was typically 1% from the measured one and at worst 35% (17 crystals), and the entropy, which lacks the spins' part, up to 22% too low (4)."}, "notes": ["The force constants are from frozen waves at 8 distinct wavevectors, on a superlattice that is at least 11 Å across.", "The LO–TO splitting is from Born charges and ε∞ found by perturbation theory with PBEsol+U, on the crystal as relaxed in PBEsol+U, with a U of 3.5 eV on Fe, so the longitudinal modes and the highest frequency are less sure than the rest.", "The sums over the modes are given whether or not the crystal survives to each temperature, and leave out anharmonicity, thermal expansion and the spins' part.", "An instability between the calculated wavevectors could be missed, as could a weak one to a uniform strain.", "The Debye temperature is that of a Debye spectrum with the same mean frequency, and can lie far from the usual one, which rests on the sound waves.", "The dispersion's lines are in the reciprocal axes of the conventional cell, and run from Γ up to the wave that doubles the primitive cell. A point with * is interpolated, which is least sure for the lowest branches, and can make a real mode imaginary. At ζ = 0 the longitudinal modes have their shift for that direction.", "Wavevectors q are in the reciprocal axes of the conventional cell.", "The remaining notes are on the crystal's structure and ground state.", "In our tests on oxides, the gap in r²SCAN with a U missed measured ones by 0.5 eV on average, and was about as often too wide as too narrow.", "r²SCAN+U can choose the wrong magnetic order, or give one to a crystal that really has none."], "structure": {"cell": {"a": 5.633, "b": 5.612, "c": 9.724, "beta": 125.4}, "sites": [["Sr", "4e", 0.2472, 0.0096, 0.7497], ["Fe", "2a", 0, 0, 0], ["Nb", "2d", 0.5, 0, 0.5], ["O", "4e", 0.2128, 0.2334, 0.4747], ["O", "4e", 0.2415, 0.7374, 0.4746], ["O", "4e", 0.3012, 0.0036, 0.2523]], "relaxed_in": "r²SCAN+U (U = 2.5 eV on Fe)", "starting_structure": "a calculated one from the Alexandria database"}, "values": {"has_imaginary_modes": false, "highest_frequency_cm-1": 817, "optical_frequencies_at_gamma_cm-1": [48, 58, 73, 93, 95, 108, 113, 117, 131, 136, 136, 137, 143, 147, 153, 155, 160, 166, 183, 205, 206, 213, 224, 227, 230, 236, 247, 254, 269, 276, 282, 295, 299, 333, 335, 340, 342, 355, 392, 405, 416, 425, 432, 450, 456, 522, 524, 533, 534, 541, 549, 550, 554, 564, 732, 787, 817], "frequencies_at_zone_boundary_cm-1": {"q = (0, 0, 1/2)": [45, 45, 74, 74, 93, 93, 113, 113, 119, 119, 120, 120, 133, 133, 150, 150, 155, 155, 158, 158, 184, 184, 219, 219, 220, 220, 229, 229, 254, 254, 259, 259, 274, 274, 299, 299, 340, 340, 346, 346, 403, 403, 418, 418, 441, 441, 443, 443, 527, 527, 533, 533, 543, 543, 557, 557, 737, 737, 806, 806], "q = (1/2, 0, 0)": [75, 82, 88, 91, 98, 98, 102, 106, 109, 112, 116, 121, 145, 150, 156, 169, 174, 177, 179, 187, 189, 202, 211, 212, 235, 236, 258, 261, 270, 270, 277, 280, 281, 290, 292, 303, 343, 348, 353, 357, 370, 371, 384, 387, 450, 454, 461, 464, 491, 493, 499, 500, 568, 572, 574, 578, 767, 769, 797, 797], "q = (1/2, 0, 1/2)": [77, 77, 88, 88, 103, 103, 107, 107, 111, 111, 125, 125, 149, 149, 151, 151, 164, 164, 177, 177, 205, 205, 211, 211, 229, 229, 243, 243, 264, 264, 273, 273, 281, 281, 323, 323, 335, 335, 348, 348, 383, 383, 390, 390, 453, 453, 460, 460, 491, 491, 536, 536, 546, 546, 572, 572, 758, 758, 796, 796], "q = (0, 1/2, 1/2)": [84, 84, 94, 94, 99, 99, 108, 108, 109, 109, 124, 124, 154, 154, 164, 164, 175, 175, 188, 188, 220, 220, 222, 222, 239, 239, 261, 261, 266, 266, 275, 275, 277, 277, 290, 290, 352, 352, 362, 362, 376, 376, 390, 390, 440, 440, 450, 450, 494, 494, 501, 501, 573, 573, 579, 579, 768, 768, 795, 795], "q = (1/2, 1/2, 1/2)": [85, 85, 89, 89, 97, 97, 107, 107, 108, 108, 121, 121, 140, 140, 144, 144, 156, 156, 180, 180, 217, 217, 222, 222, 240, 240, 256, 256, 263, 263, 275, 275, 287, 287, 301, 301, 339, 339, 350, 350, 394, 394, 397, 397, 452, 452, 455, 455, 534, 534, 539, 539, 540, 540, 546, 546, 733, 733, 786, 786], "q = (0, 1/2, 0)": [85, 85, 88, 88, 102, 102, 109, 109, 121, 121, 130, 130, 148, 148, 164, 164, 174, 174, 186, 186, 187, 187, 222, 222, 240, 240, 255, 255, 264, 264, 273, 273, 287, 287, 313, 313, 327, 327, 348, 348, 385, 385, 402, 402, 441, 441, 449, 449, 499, 499, 535, 535, 543, 543, 579, 579, 756, 756, 795, 795], "q = (1/2, 1/2, 0)": [95, 95, 99, 99, 101, 101, 104, 104, 107, 107, 121, 121, 151, 151, 152, 152, 181, 181, 190, 190, 200, 200, 220, 220, 250, 250, 257, 257, 270, 270, 278, 278, 294, 294, 323, 323, 343, 343, 356, 356, 371, 371, 378, 378, 452, 452, 459, 459, 510, 510, 538, 538, 544, 544, 564, 564, 752, 752, 781, 781]}, "dispersion_cm-1": {"(ζ, 0, 0)": {"ζ = 0": [0, 0, 0, 48, 58, 73, 93, 96, 108, 113, 117, 131, 136, 136, 138, 147, 147, 153, 155, 165, 166, 183, 206, 210, 223, 227, 230, 235, 247, 254, 269, 273, 282, 295, 299, 329, 333, 335, 340, 355, 392, 405, 416, 425, 432, 437, 450, 456, 522, 524, 533, 534, 541, 549, 550, 557, 722, 732, 787, 817], "ζ = 1/4*": [58, 62, 77, 89, 100, 103, 103, 110, 112, 119, 119, 126, 129, 133, 142, 148, 150, 160, 169, 188, 197, 203, 204, 213, 220, 227, 237, 241, 242, 250, 276, 282, 293, 307, 308, 312, 326, 328, 341, 346, 380, 392, 404, 416, 442, 450, 450, 460, 504, 505, 515, 524, 560, 561, 561, 564, 742, 752, 790, 812], "ζ = 1/2": [75, 82, 88, 91, 98, 98, 102, 106, 109, 112, 116, 121, 145, 150, 156, 169, 174, 177, 179, 187, 189, 202, 211, 212, 235, 236, 258, 261, 270, 270, 277, 280, 281, 290, 292, 303, 343, 348, 353, 357, 370, 371, 384, 387, 450, 454, 461, 464, 491, 493, 499, 500, 568, 572, 574, 578, 767, 769, 797, 797]}, "(0, ζ, 0)": {"ζ = 0": [0, 0, 0, 48, 58, 73, 93, 95, 109, 113, 117, 136, 136, 137, 143, 145, 153, 155, 155, 160, 166, 183, 205, 213, 224, 227, 230, 235, 245, 253, 269, 276, 281, 295, 299, 330, 333, 340, 342, 355, 392, 404, 416, 418, 425, 432, 450, 456, 522, 524, 533, 534, 541, 549, 554, 564, 718, 732, 787, 817], "ζ = 1/4*": [49, 56, 77, 92, 96, 100, 102, 110, 115, 119, 123, 126, 133, 139, 149, 150, 152, 159, 164, 169, 195, 196, 215, 218, 221, 235, 238, 260, 261, 262, 267, 276, 281, 293, 304, 312, 326, 332, 342, 371, 374, 387, 417, 422, 426, 430, 451, 456, 509, 511, 528, 538, 540, 550, 570, 572, 732, 746, 785, 814], "ζ = 1/2": [85, 85, 88, 88, 102, 102, 109, 109, 121, 121, 130, 130, 148, 148, 164, 164, 174, 174, 186, 186, 187, 187, 222, 222, 240, 240, 255, 255, 264, 264, 273, 273, 287, 287, 313, 313, 327, 327, 348, 348, 385, 385, 402, 402, 441, 441, 449, 449, 499, 499, 535, 535, 543, 543, 579, 579, 756, 756, 795, 795]}, "(0, 0, ζ)": {"ζ = 0": [0, 0, 0, 48, 58, 73, 93, 95, 108, 113, 117, 131, 136, 136, 140, 147, 153, 155, 157, 160, 166, 183, 206, 212, 223, 227, 230, 235, 247, 254, 269, 276, 282, 295, 299, 329, 333, 335, 341, 355, 391, 405, 416, 425, 427, 432, 450, 456, 522, 524, 533, 534, 541, 549, 550, 564, 720, 732, 787, 817], "ζ = 1/4*": [35, 42, 46, 73, 76, 90, 93, 98, 109, 112, 117, 131, 131, 136, 139, 151, 153, 158, 160, 162, 189, 198, 204, 208, 215, 224, 226, 228, 242, 259, 262, 268, 278, 294, 304, 313, 337, 337, 341, 352, 394, 408, 412, 427, 430, 434, 449, 452, 524, 526, 531, 537, 539, 548, 552, 562, 727, 736, 793, 815], "ζ = 1/2": [45, 45, 74, 74, 93, 93, 113, 113, 119, 119, 120, 120, 133, 133, 150, 150, 155, 155, 158, 158, 184, 184, 219, 219, 220, 220, 229, 229, 254, 254, 259, 259, 274, 274, 299, 299, 340, 340, 346, 346, 403, 403, 418, 418, 441, 441, 443, 443, 527, 527, 533, 533, 543, 543, 557, 557, 737, 737, 806, 806]}}, "density_of_states": {"bin_width_cm-1": 50, "percent_of_modes": [0, 8, 14, 12, 11, 10, 8, 6, 5, 5, 7, 5, 0, 0, 2, 4, 1]}, "mean_frequency_cm-1": 311, "mean_frequency_by_element_cm-1": {"Sr": 126, "Fe": 250, "Nb": 258, "O": 392}, "debye_temperature_of_the_mean_frequency_K": 597, "widest_gap_cm-1": 139, "branch_groups": [{"branches": 48, "range_cm-1": [0, 464], "kinetic_energy_percent": {"O": 51, "Sr": 25, "Fe": 12, "Nb": 12}}, {"branches": 8, "range_cm-1": [491, 579], "kinetic_energy_percent": {"O": 97}}, {"branches": 2, "range_cm-1": [718, 769], "kinetic_energy_percent": {"O": 93}}, {"branches": 2, "range_cm-1": [780, 817], "kinetic_energy_percent": {"O": 99}}], "zero_point_energy_meV_per_atom": 57.9, "vibrational_free_energy_meV_per_atom": {"50 K": 58, "100 K": 56, "200 K": 45, "298 K": 26, "600 K": -71, "1000 K": -255}, "vibrational_entropy_J_per_K_mol_atoms": {"50 K": 1.5, "100 K": 5.9, "200 K": 15.0, "298 K": 22.4, "600 K": 37.9, "1000 K": 50.2}, "isochoric_heat_capacity_J_per_K_mol_atoms": {"50 K": 3.6, "100 K": 9.5, "200 K": 16.8, "298 K": 20.2, "600 K": 23.5, "1000 K": 24.4}, "isochoric_specific_heat_at_298_K_J_per_g_K": 0.48, "mean_on_site_force_constant_N_per_m": {"Sr": 100, "Fe": 235, "Nb": 463, "O": 179}, "rms_displacement_along_one_axis_at_298_K_Å": {"Sr": 0.086, "Fe": 0.063, "Nb": 0.057, "O": 0.092}, "rms_displacement_along_one_axis_at_0_K_Å": {"Sr": 0.042, "Fe": 0.038, "Nb": 0.031, "O": 0.06}, "rms_displacement_by_axis_at_298_K_Å": {"Sr": {"a": 0.083, "b": 0.09, "c": 0.084}, "Fe": {"a": 0.062, "b": 0.062, "c": 0.062}, "Nb": {"a": 0.056, "b": 0.056, "c": 0.056}, "O": {"a": 0.089, "b": 0.095, "c": 0.09}}}, "ground_state": {"method": "r²SCAN+U", "program": "dft", "energy_above_hull_meV_per_atom": 0, "magnetic_order": "antiferromagnetic"}, "notes_on_the_results": {"notes": ["The optical frequencies at Γ are without the shift of the longitudinal modes, which takes none above the highest.", "The zone's boundary is listed only where a wave doubles the cell. The softest mode there has 45% of its kinetic energy on Sr and 45% on O. O moves furthest.", "The forces are those of its calculated antiferromagnetic order at 0 K."]}, "run_times": {"this_property": ["r²SCAN+U single point, 146 runs (spin-polarised): from 26 s (40 atoms, 32 k-points) to 1.8 min (80 atoms, 16 k-points) on 16 vCPUs (AMD EPYC), summing to 2.8 h.", "PBEsol+U single point (40 atoms, 16 k-points, spin-polarised): 33 s on 4 vCPUs (AMD EPYC).", "PBEsol+U single point (40 atoms, 80 k-points, spin-polarised): 28 s on 16 vCPUs (AMD EPYC).", "PBEsol+U relaxation (40 atoms, 16 k-points, spin-polarised, 7 steps): 36 s on 16 vCPUs (AMD EPYC).", "PBEsol+U single point with band energies, 4 runs (40 atoms, 80 k-points, spin-polarised): from 37 s (bands at 10 k-points) to 79 s (bands at 73 k-points) on 16 vCPUs (AMD EPYC), summing to 3.3 min.", "PBEsol+U DFPT permittivity and Born charges with their ground state (40 atoms, 32 k-points, further k-points of its own for the field's response, spin-polarised): 4.0 min on 16 vCPUs (AMD EPYC).", "phonopy, phonon spectrum and thermal properties from given force constants (20 atoms): 6 s on 4 vCPUs (AMD EPYC).", "phonopy, phonon density of states from given force constants (20 atoms): 4 s on 4 vCPUs (AMD EPYC).", "phonopy, phonon dispersion from given force constants (20 atoms): 2 s on 4 vCPUs (AMD EPYC).", "Together these used 48 vCPU-hours."]}}